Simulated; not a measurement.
{"formula": "Pt14CuGa", "space_group": "Amm2", "property": "relaxed structure and formation energy", "method": {"name": "r²SCAN", "program": "dft", "known_error": "On alloys and other crystals with few anions or none in our tests, it missed measured formation enthalpies by 0.05 eV per atom and volumes by 1.5% on average. Its competing phases and elements may have used any of our builds. Put on one zero, their energies agreed within 0.13 meV per atom in nine of ten, but about one magnetic run in fifty ended in another state."}, "notes": ["DFT took every step of the relaxation. No distortion of lower symmetry was looked for, except any that an order of spins or orbitals brings, so the crystal may be unstable against one.", "The values with spin–orbit coupling rest on a further run, with no atom moved. All the others leave it out.", "The hull is built from a list of measured and predicted phases of these elements, in the same method. Most of those were relaxed by a learned potential and then loosely by DFT, which in a few left the potential's cell as it was.", "In our tests the cohesive energies of 22 transition metals missed by 0.4 eV per atom on average, and a compound carries its elements' errors in proportion.", "The states at the Fermi level are averaged over about 0.1 eV.", "A label such as Pt1 counts that element's sites, in the structure's order.", "The formation energy is relative to fcc Pt, fcc Cu and α-Ga.", "Our list of phases has no other structure of this formula, so none was compared."], "caution": "Some of these results are doubtful; see the notes after them.", "structure": {"cell": {"a": 9.168, "b": 5.512, "c": 9.526}, "sites": [["Pt", "2a", 0, 0, 0], ["Pt", "2a", 0, 0, 0.4994], ["Pt", "4c", 0.2529, 0, 0.6712], ["Pt", "4c", 0.2539, 0, 0.1725], ["Pt", "4d", 0, 0.25, 0.7508], ["Pt", "4e", 0.5, 0.2495, 0.596], ["Pt", "8f", 0.2621, 0.2496, 0.9201], ["Cu", "2b", 0.5, 0, 0.3418], ["Ga", "2b", 0.5, 0, 0.8436]], "relaxed_in": "r²SCAN", "before_relaxation": {"source": "a calculated one from the Alexandria database", "space_group": "Amm2", "cell": {"a": 9.236, "b": 5.576, "c": 9.625}, "sites": [["Pt", "2a", 0, 0, 0], ["Pt", "2a", 0, 0, 0.4992], ["Pt", "4c", 0.2528, 0, 0.6682], ["Pt", "4c", 0.2535, 0, 0.1696], ["Pt", "4d", 0, 0.2497, 0.7506], ["Pt", "4e", 0.5, 0.2498, 0.591], ["Pt", "8f", 0.2606, 0.2497, 0.917], ["Cu", "2b", 0.5, 0, 0.3373], ["Ga", "2b", 0.5, 0, 0.8395]]}}, "values": {"formation_energy_eV_per_atom": -0.109, "energy_above_hull_meV_per_atom": 52, "cohesive_energy_eV_per_atom": 5.5, "band_gap_eV": 0.0, "states_at_fermi_level_per_eV_per_atom": 1.29, "unenhanced_sommerfeld_coefficient_mJ_per_K2_per_mol_of_atoms": 3.04, "density_g_per_cm3": 19.76, "volume_Å3_per_atom": 15.04, "magnetic_order": "none", "formation_energy_with_spin_orbit_eV_per_atom": -0.104, "band_gap_with_spin_orbit_eV": 0.0, "states_at_fermi_level_with_spin_orbit_per_eV_per_atom": 1.21, "dimensions_of_bonding": 3, "is_polar": true, "nearest_neighbours_Å": {"Pt–Ga": 2.68, "Pt–Cu": 2.69, "Pt–Pt": 2.73}, "neighbours": {"Pt1, Pt2 and Pt5": "12 Pt at 2.74 to 2.89 Å [anticuboctahedron]", "Pt3": "11 Pt at 2.74 to 2.84 Å and 1 Ga at 2.80 Å [cuboctahedron]", "Pt4": "11 Pt at 2.73 to 2.85 Å and 1 Cu at 2.77 Å [cuboctahedron]", "Pt6": "2 Cu at 2.72 and 2.78 Å, 2 Ga at 2.73 and 2.77 Å and 8 Pt (4 at 2.74, 3 at 2.75 and 1 at 2.76 Å) [anticuboctahedron]", "Pt7": "1 Ga at 2.68 Å, 1 Cu at 2.69 Å and 10 Pt at 2.73 to 2.89 Å [cuboctahedron]", "Cu": "10 Pt at 2.69 to 2.78 Å and 2 Ga at 2.76 Å [anticuboctahedron]", "Ga": "10 Pt at 2.68 to 2.80 Å and 2 Cu at 2.76 Å [anticuboctahedron]"}, "lowest_mixture_of_other_formulas": [{"formula": "Pt7Cu", "space_group": "Fm-3m", "share_of_atoms": 0.5, "formation_energy_eV_per_atom": -0.082, "structure_is_from": "the Materials Project"}, {"formula": "Pt3Ga", "space_group": "P4/mbm", "share_of_atoms": 0.25, "formation_energy_eV_per_atom": -0.48, "structure_is_from": "the Materials Project"}, {"formula": "Pt", "share_of_atoms": 0.25}], "energy_above_that_mixture_meV_per_atom": 52, "lower_form_from_a_second_start": {"space_group": "Amm2", "cell": {"a": 9.371, "b": 5.459, "c": 9.47}, "sites": [["Pt", "2a", 0, 0, 0], ["Pt", "2a", 0, 0, 0.4995], ["Pt", "4c", 0.2516, 0, 0.7402], ["Pt", "4c", 0.2534, 0, 0.2426], ["Pt", "4d", 0, 0.2502, 0.751], ["Pt", "4e", 0.5, 0.2496, 0.693], ["Pt", "8f", 0.2642, 0.2489, 0.9916], ["Cu", "2b", 0.5, 0, 0.44], ["Ga", "2b", 0.5, 0, 0.9367]]}}, "notes_on_the_results": {"notes": ["Started from a learned potential's guess instead, DFT relaxes the crystal into another form, with space group Amm2 and 15.14 Å³ per atom, which is 4 meV per atom lower.", "Neighbours in that form: Pt1 and Pt2 have 10 Pt at 2.72 to 2.83 Å. Pt3 has 10 Pt (8 at 2.73 and 2 at 2.74 Å) and 1 Ga at 2.98 Å. Pt4 has 10 Pt (6 at 2.73 and 4 at 2.74 Å) and 1 Cu at 2.97 Å. Pt5 has 10 Pt at 2.72 to 2.75 Å. Pt6 has 2 Ga at 2.68 and 2.78 Å, 2 Cu at 2.71 and 2.76 Å and 8 Pt (1 at 2.72, 5 at 2.73 and 2 at 2.92 Å) [anticuboctahedron]. Pt7 has 1 Ga at 2.65 Å, 1 Cu at 2.65 Å and 9 Pt at 2.72 to 2.92 Å. Cu has 10 Pt at 2.65 to 2.97 Å and 2 Ga at 2.73 Å [anticuboctahedron]. Ga has 10 Pt at 2.65 to 2.98 Å and 2 Cu at 2.73 Å [anticuboctahedron].", "The other values and the later notes are of the crystal, and not of that form.", "No lower state came from starting with parallel or opposed spins."]}, "run_times": {"relaxation_and_ground_state": ["The learned potential PET-MAD, first guess at the structure, which DFT may not use (16 atoms): 15 s on 4 vCPUs (AMD EPYC).", "r²SCAN single point, 4 runs (16 atoms): from 29 s (144 k-points, light settings) to 77 s (48 k-points, spin-polarised) on 4 vCPUs (Intel Xeon), summing to 3.5 min.", "r²SCAN single point, 44 runs (16 atoms): from 17 s (128 k-points, spin-polarised, light settings) to 81 s (1,008 k-points) on 16 vCPUs (Intel Xeon), summing to 24 min.", "r²SCAN relaxation, 5 runs (16 atoms): from 18 s (75 k-points, 5 steps) to 85 s (1,008 k-points, 4 steps) on 16 vCPUs (Intel Xeon), summing to 3.8 min.", "r²SCAN single point with band energies (16 atoms, 180 k-points, bands at 154 k-points): 41 s on 16 vCPUs (Intel Xeon).", "r²SCAN single point with density of states (16 atoms, 108 k-points, 864-point k-mesh for the density of states): 48 s on 16 vCPUs (Intel Xeon).", "r²SCAN+SOC single point with density of states (16 atoms, 108 k-points, 864-point k-mesh for the density of states): 2.2 min on 16 vCPUs (Intel Xeon).", "Together these used 8.6 vCPU-hours."]}}